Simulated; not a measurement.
{"formula": "Co3MnO8", "space_group": "P6_3mc", "property": "relaxed structure and formation energy", "method": {"name": "r²SCAN+U (U = 2.3 eV on Co and 1.7 eV on Mn)", "program": "dft", "known_error": "On oxides and halides with a U in our tests, it missed measured formation enthalpies by 0.03 eV per atom and volumes by 1% on average. Its competing phases and elements may have used any of our builds. Put on one zero, their energies agreed within 0.13 meV per atom in nine of ten, but about one magnetic run in fifty ended in another state."}, "notes": ["A learned potential took the relaxation's first steps, and DFT finished it. No distortion of lower symmetry was looked for, except any that an order of spins or orbitals brings, so the crystal may be unstable against one.", "The hull is built from a list of measured and predicted phases of these elements, in the same method. Most of those were relaxed by a learned potential and then loosely by DFT, which in a few left the potential's cell as it was.", "The energies of the metals with a U, and of O₂, F₂ and Cl₂, each have a shift that is fitted to measured formation enthalpies.", "A label such as O1 counts that element's sites, in the structure's order.", "The formation energy is relative to Co's fitted energy, Mn's fitted energy and O₂'s fitted energy.", "The relaxed crystal is itself among the listed phases, one from the Materials Project.", "In our tests on oxides, the gap in r²SCAN with a U missed measured ones by 0.5 eV on average, and was about as often too wide as too narrow.", "r²SCAN+U can choose the wrong magnetic order, or give one to a crystal that really has none."], "caution": "Some of these results are doubtful; see the notes after them.", "values": {"formation_energy_eV_per_atom": -1.069, "energy_above_hull_meV_per_atom": 153, "band_gap_eV": 1.34, "gap_is_direct": false, "least_direct_gap_eV": 1.41, "density_g_per_cm3": 5.22, "volume_Å3_per_atom": 9.54, "magnetic_order": "antiferromagnetic", "kind_of_order_is_decided_in_this_method": true, "net_moment_μB_per_formula_unit": 0.0, "dimensions_of_bonding": 3, "is_polar": true, "nearest_neighbours_Å": {"Co–O": 1.84, "Mn–O": 1.89}, "neighbours": {"Co": "6 O at 1.84 to 1.88 Å [CoO₆ octahedron, angles 82 to 97°]", "Mn": "6 O (3 at 1.89 and 3 at 1.92 Å) [MnO₆ octahedron, angles 81 to 94°]", "O1": "3 Co at 1.88 Å", "O2": "3 Co at 1.86 Å", "O3": "2 Co at 1.84 Å and 1 Mn at 1.92 Å", "O4": "2 Co at 1.87 Å and 1 Mn at 1.89 Å"}, "shortest_distances_of_other_pairs_Å": {"Co–Co": 2.77, "Co–Mn": 2.84}, "lowest_mixture_of_other_formulas": [{"formula": "Co3O4", "space_group": "Fd-3m", "share_of_atoms": 0.583, "formation_energy_eV_per_atom": -1.309, "structure_is_from": "the Materials Project"}, {"formula": "MnO2", "space_group": "P4_2/mnm", "share_of_atoms": 0.25, "formation_energy_eV_per_atom": -1.836, "structure_is_from": "the Materials Project"}, {"formula": "O2", "share_of_atoms": 0.167}], "energy_above_that_mixture_meV_per_atom": 153}, "structure": {"cell": {"a": 5.559, "c": 8.557}, "sites": [["Co", "6c", 0.1673, 0.8327, 0], ["Mn", "2b", "1/3", "2/3", 0.2747], ["O", "2a", 0, 0, 0.1122], ["O", "2b", "1/3", "2/3", 0.8881], ["O", "6c", 0.1651, 0.8349, 0.3943], ["O", "6c", 0.4808, 0.5192, 0.1285]], "relaxed_in": "r²SCAN+U (U = 2.3 eV on Co and 1.7 eV on Mn)", "before_relaxation": {"source": "a calculated one from the Materials Project", "space_group": "P6_3mc", "cell": {"a": 5.626, "c": 8.709}, "sites": [["Co", "6c", 0.1674, 0.8326, 0], ["Mn", "2b", "1/3", "2/3", 0.2761], ["O", "2a", 0, 0, 0.1112], ["O", "2b", "1/3", "2/3", 0.8891], ["O", "6c", 0.164, 0.836, 0.3957], ["O", "6c", 0.4809, 0.5191, 0.128]]}}, "notes_on_the_results": {"notes": ["Through its 6 O, Co shares edges with 4 Co and 1 Mn, and corners with 2 Mn. Through its 6 O, Mn shares edges with 3 Co, and corners with 6 Co.", "Another structure of this formula, one from the Materials Project in space group R-3m, lies 7 meV per atom above the crystal.", "Occupations of the d shells' natural orbitals, out of 1 for each spin, with U = 2.3 eV on Co and 1.7 eV on Mn: Co, majority 0.99 × 3, 0.53, 0.51 and minority 0.99 × 2, 0.48, 0.38, 0.24; Mn, majority 0.99 × 2, 0.98, 0.50 × 2 and minority 0.32 × 2, 0.14, 0.11 × 2.", "The electrons with a U may settle in several states, and this is the lowest that a search found in this cell.", "The band gap is indirect, from M to A. The least direct gap lies at K."]}, "run_times": {"relaxation_and_ground_state": ["The learned potential PET-OMat, first guess at the structure, which DFT may not use (24 atoms): 10 s on 4 vCPUs (Intel Xeon).", "r²SCAN+U single point (24 atoms, 48 k-points, spin-polarised): 78 s on 4 vCPUs (Intel Xeon Platinum 8375C).", "r²SCAN+U search for the lowest filling of the orbitals, 3 runs (24 atoms, 18 k-points, spin-polarised, light settings): 40 s to 12 min each on 4 vCPUs, summing to 16 min.", "r²SCAN+U single point, 44 runs: from 6 s (24 atoms, 48 k-points, light settings) to 11 min (24 atoms, 180 k-points, spin-polarised) on 4 vCPUs, summing to 48 min.", "r²SCAN+U relaxation, 7 runs (24 atoms): from 17 s (48 k-points, 8 steps) to 7.4 min (108 k-points, spin-polarised, 11 steps) on 4 vCPUs, summing to 13 min.", "r²SCAN+U single point, 5 runs (24 atoms, 144 k-points, spin-polarised, light settings): 60 to 94 s each on 16 vCPUs (AMD EPYC), summing to 6.2 min.", "r²SCAN+U relaxation, 5 runs (24 atoms, spin-polarised): from 52 s (180 k-points, 2 steps) to 2.3 min (245 k-points, 13 steps) on 16 vCPUs (AMD EPYC), summing to 7.4 min.", "r²SCAN+U single point with band energies, 3 runs (24 atoms, 245 k-points, spin-polarised): from 51 s (bands at 9 k-points) to 2.9 min (bands at 32 k-points) on 4 vCPUs, summing to 5.2 min.", "Together these used 9.2 vCPU-hours."]}}